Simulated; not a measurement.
{"formula": "PbO2", "space_group": "Pbcn", "property": "point defect", "of": {"defect": "Al on Pb's site"}, "method": {"name": "r²SCAN supercell at one k-point, searched from several starting structures in PBEsol, corrected for its size, and set against HSE06's band edges", "program": "VASP 6.6.1, with our DFT code for the band edges and the permittivity, and pydefect 0.10.1 for the correction", "known_error": "Twenty-four acceptors' levels were 0.26 eV from measured ones on average, and mostly too deep; formation energies were 0.5 eV off for Schottky and Frenkel pairs, nearly all in halides, and a like calculation of neutral oxygen vacancies was 0.8 eV off; those tests had no host whose gap r²SCAN closes."}, "notes": ["Charges from +3 to −1 were calculated, in a supercell of 48 atoms whose images lie 9.5 Å apart. There, at one mean-value k-point, away from Γ, VASP relaxed 18 defect structures with PBEsol, and then, with r²SCAN, the best at each charge that the defect held. A relaxation stops, often at its first step in the second functional, once it is predicted to gain under 4 meV more in the first or 8 meV in the second, and that gain is counted. One that runs out of steps may have up to 50 meV left. The size correction (after Kumagai and Oba) uses a static permittivity of 18 to 23 by axis, from our DFT code's perturbation theory with r²SCAN. That functional gives this crystal next to no gap, so the permittivity is a rough one, from a coarse k-mesh that avoids the points of high symmetry, and with the response to a field in HSE06.", "Only the nearest neighbours are listed, so longer bonds may be left out.", "The values leave out spin–orbit coupling."], "caution": "Some of these results are doubtful; see the notes after them.", "structure": {"cell": {"a": 5.044, "b": 5.949, "c": 5.479}, "sites": [["Pb", "4c", 0, 0.179, 0.25], ["O", "8d", 0.2325, 0.0958, 0.5722]], "relaxed_in": "r²SCAN", "starting_structure": "a measured one from the Crystallography Open Database"}, "values": {"host_band_gap_eV": 0.2, "stable_charges": null, "transition_levels": null, "formation_energy_with_fermi_level_at_valence_band_top_eV": {"+3": -1.5, "+1": null}, "formation_energy_with_fermi_level_in_mid_gap_eV": null, "growth_for_these_energies": {"chemical_potentials_from_elements_at_0_K_eV": {"Al": -7.9, "Pb": -2.39}, "in_equilibrium_with": ["solid Al₂O₃ from the Materials Project", "solid Pb₃O₄ from the Materials Project"]}}, "ground_state": {"method": "r²SCAN", "program": "our DFT code", "energy_above_hull_meV_per_atom": 0, "magnetic_order": "none"}, "notes_on_the_results": {"notes": ["Aligned by the mean electrostatic potential, HSE06's valence-band top lies 0.69 eV below r²SCAN's, and its conduction-band bottom 0.46 eV below r²SCAN's, whose bands overlap by 0.03 eV with the supercell's settings. Since its bands meet or nearly do, r²SCAN's edges needn't be the same states as HSE06's, so whatever rests on them is rough. Unless it is said below, a deep level stays put while those edges move, so its depth changes by that edge's shift.", "It isn't known whether the defect can turn negative.", "At a charge of −1, it has 6 O at 1.94 to 2.02 Å, where Pb had 6 O at 2.14 to 2.24 Å.", "At a charge of +3 it or the atoms near it can rearrange, but the best such structure that was found misses being stable by 0.09 eV where it comes nearest: it has 5 O at 1.74 to 2.11 Å, where Pb had 6 O at 2.14 to 2.24 Å (of which 1 O is now 2.65 Å away), and lies 0.8 Å off the site, and one O atom has moved 1.9 Å off its site, and two O have formed a bond of 1.40 Å.", "By these energies the crystal can't form from O₂ at 1000 K and 1 bar (−1.10 eV for O), so the growth that needs the least of that gas is taken, whether or not it is the best.", "Not every starting structure settled in the search for a distortion that traps an electron at a charge of +3, so a lower state at a charge of +2 may have been missed.", "These further numbers aren't settled. By r²SCAN's own states, at +3, +2, +1, 0 and −1, (+2/+1) lies 0.84 eV inside the conduction band, and (+1/0) lies 1.44 eV inside the conduction band.", "Whether a charge more negative than +1 is stable isn't known, since that turns on an energy that this method can't give.", "These numbers aren't settled, and are only for information. The charges that came out stable are +1 and 0. With the Fermi level at the valence-band top, the formation energy came out at −1.58 eV or less at a charge of +1, −1.50 eV or less at 0 and 3.31 eV at −1. A bound isn't a run's energy, but that of the next charge with a weakly bound carrier added. In mid-gap the formation energy came out at −1.50 eV or less.", "Another form of this crystal is 2 meV per atom lower, so this one may be unstable to a distortion that this supercell can't hold.", "The remaining notes are on the crystal's structure and ground state.", "The ground state's bands, in r²SCAN, touch or overlap only slightly, and that functional can close a real gap."]}, "run_times": {"this_property": ["Our DFT code, r²SCAN single point (12 atoms, 54 k-points): 4 s on 4 vCPUs (AMD EPYC 9R45).", "Our DFT code, HSE06 single point with band energies, 3 runs (12 atoms, 108 k-points, bands at 4 k-points): 75 to 94 s each on 16 vCPUs (AMD EPYC), summing to 4.3 min.", "Our DFT code, r²SCAN single point with band energies (12 atoms, 108 k-points, bands at 4 k-points): 5 s on 4 vCPUs (AMD EPYC 9R45).", "Our DFT code, r²SCAN DFPT permittivity and Born charges with their ground state, stopped by an error (12 atoms, 54 k-points): 2.1 min on 16 vCPUs (AMD EPYC).", "Our DFT code, HSE06 DFPT permittivity and Born charges with their ground state (12 atoms, 54 k-points): 6.7 min on 16 vCPUs (Intel Xeon 6975P-C).", "Our DFT code, r²SCAN DFPT Γ-point phonons with their ground state (12 atoms, 54 k-points): 12 min on 16 vCPUs (Intel Xeon).", "pydefect, finite-size charge corrections, 19 runs: 2 to 3 s each on 4 vCPUs (AMD EPYC), summing to 41 s.", "Its runs, timed or not, include those on the perfect crystal, and any on an element, but not those behind its hull of competing phases."]}}